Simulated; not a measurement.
{"formula": "Cs2NiI4", "space_group": "P4/mmm", "property": "band gap", "method": {"name": "HSE06, without phonons or spin–orbit coupling, but for the values that name the coupling", "program": "dft", "known_error": "In our tests on 44 magnetic insulators of 3d metals, HSE06 missed the measured gap, mostly an edge of absorption, by 0.7 eV on average, and was usually too wide."}, "notes": ["Those differ slightly, which adds to the error of any difference between the runs, and can by itself fail a check.", "Whether the gap is direct is judged in the zone of the magnetic cell, which is twice as large as the crystal's primitive cell and folds its bands.", "That is with the moments along c, and is only an estimate, since a magnet's band edges may be other states in the two methods.", "The remaining notes are on the crystal's structure and ground state.", "r²SCAN+U+rVV10 can choose the wrong magnetic order, or give one to a crystal that really has none."], "caution": "The crystal's structure or ground state is in some doubt; see the notes after the results.", "values": {"band_gap_eV": 2.11, "gap_type": "indirect, but nearly direct", "least_direct_gap_eV": 2.12, "band_gap_with_spin_orbit_eV": 2.06, "sizes_of_the_largest_moments_within_atomic_spheres_μB": {"Ni": 1.6}}, "structure": {"cell": {"a": 8.44, "c": 4.921}, "sites": [["Cs", "2e", 0, 0.5, 0.5], ["Ni", "1a", 0, 0, 0], ["I", "4j", 0.225, 0.225, 0]], "relaxed_in": "r²SCAN+U+rVV10 (U = 2.4 eV on Ni)", "starting_structure": "a calculated one, made by putting other elements into a structure from the Materials Project or the Crystallography Open Database and relaxing it with the learned potential PET-OMat"}, "ground_state": {"method": "r²SCAN+U+rVV10", "program": "dft", "energy_above_hull_meV_per_atom": 138, "band_gap_eV": 1.38, "band_gap_with_spin_orbit_eV": 1.33, "magnetic_order": "antiferromagnetic"}, "notes_on_the_results": {"notes": ["HSE06 was started in more than one way, since it can stay in whichever state of an open shell it begins with.", "The run that is given began from the r²SCAN+U+rVV10 ground state's filling of the orbitals, with a U on the d or f orbitals in its semilocal first stage alone.", "It ends 63 meV per atom below the state that HSE06 reaches from r²SCAN+U+rVV10's moments alone, on the same structure.", "The gap with spin–orbit coupling is HSE06's, less the 0.05 eV that the coupling takes from the gap in r²SCAN+U+rVV10 on this structure.", "The remaining notes are on the crystal's structure and ground state.", "Another structure of this formula, one from OQMD in space group P2_1/m, lies 117 meV per atom below the crystal."]}, "run_times": {"this_property": ["HSE06 single point with band energies, 2 runs (14 atoms, 3×3×3 k-mesh, bands at 4 k-points, spin-polarised): 9.4 to 12 min each on 32 vCPUs (Intel Xeon).", "PBEsol+U single point (14 atoms, 4 k-points, spin-polarised): 18 s on 4 vCPUs (Intel Xeon).", "PBEsol+U search for the lowest filling of the orbitals (14 atoms, 4 k-points, spin-polarised, light settings): 14 min on 4 vCPUs (Intel Xeon).", "PBEsol+U single point (14 atoms, 4 k-points, spin-polarised): 8 s on 16 vCPUs (Intel Xeon).", "HSE06 single point (14 atoms, 3×3×3 k-mesh, spin-polarised): 4.2 min on 32 vCPUs (Intel Xeon).", "Together these used 15 vCPU-hours."]}}